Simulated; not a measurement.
{"formula": "Y2Cu(SO4)2(TeO3)2", "space_group": "P-1", "property": "altermagnetism and spin splitting", "method": {"name": "r²SCAN", "program": "dft", "known_error": "Its classing of a given order agreed with a second analysis for all 137 antiferromagnets in our tests, so it is as sure as the calculated order and structure."}, "notes": ["The values leave out spin–orbit coupling.", "The remaining notes are on the crystal's structure and ground state.", "r²SCAN can choose the wrong magnetic order, or give one to a crystal that really has none."], "caution": "The crystal's structure or ground state is in some doubt; see the notes after the results.", "values": {"is_altermagnet": false, "largest_spin_moment_within_a_sphere_μB": 0.69}, "structure": {"cell": {"a": 5.163, "b": 7.848, "c": 8.132, "alpha": 62.34, "beta": 74.1, "gamma": 85.29}, "sites": [["Y", "2i", 0.0677, 0.2505, 0.5206], ["Cu", "1a", 0, 0, 0], ["Te", "2i", 0.4923, 0.728, 0.1528], ["S", "2i", 0.2565, 0.7461, 0.7507], ["O", "2i", 0.147, 0.5843, 0.7393], ["O", "2i", 0.1412, 0.7438, 0.9368], ["O", "2i", 0.1772, 0.9212, 0.5934], ["O", "2i", 0.2527, 0.928, 0.1562], ["O", "2i", 0.2539, 0.5602, 0.3885], ["O", "2i", 0.2707, 0.1863, 0.7568], ["O", "2i", 0.4477, 0.2607, 0.2861]], "relaxed_in": "r²SCAN", "starting_structure": "a measured one from the Crystallography Open Database"}, "ground_state": {"method": "r²SCAN", "program": "dft", "energy_above_hull_meV_per_atom": 0, "magnetic_order": "antiferromagnetic"}, "notes_on_the_results": {"notes": ["In the calculated order, spins are opposed in all of the Cu–Cu pairs at 5.16 Å. The real crystal's pattern can be another.", "It isn't an altermagnet, since a translation takes one spin's atoms to the other's, which makes the two spins' bands the same at every k-point. None of the orders that were searched is one.", "The remaining notes are on the crystal's structure and ground state.", "Without a U, the gap in r²SCAN of a compound with moments on an open d shell can be several times too narrow."]}}